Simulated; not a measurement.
{"formula": "Cs2Li2TeSe", "space_group": "P4mm", "property": "spin–orbit splittings at the band edges", "method": {"name": "r²SCAN with spin–orbit coupling", "program": "dft", "known_error": "In our tests on 11 semiconductors with no atom heavier than tellurium, r²SCAN's split-off energies were typically 5% under the measured ones (in Carrier and Wei, arXiv:cond-mat/0403409), while its gaps are usually too narrow, and its spin splittings have had only one test against measurement (Sakano et al., arXiv:1205.3005)."}, "notes": ["The bands, and so the gap, were made self-consistent with spin–orbit coupling, with no atom moved.", "The remaining notes are on the crystal's structure and ground state.", "The gap in r²SCAN+rVV10 is typically 20 to 30% too narrow, by our tests.", "With spin–orbit coupling a gap in r²SCAN+rVV10 is usually too narrow, so it needn't be nearer the real one than the gap without."], "structure": {"cell": {"a": 4.82, "c": 8.09}, "sites": [["Cs", "1a", 0, 0, 0], ["Cs", "1b", 0.5, 0.5, 0.3052], ["Li", "2c", 0.5, 0, 0.6739], ["Te", "1a", 0, 0, 0.49], ["Se", "1b", 0.5, 0.5, 0.8344]], "relaxed_in": "r²SCAN+rVV10", "starting_structure": "a calculated one from the Open Quantum Materials Database"}, "values": {"r²SCAN_gap_without_the_coupling_eV": 2.63, "r²SCAN_gap_with_the_coupling_eV": 2.42, "valence_top_at": "Z", "conduction_bottom_at": "Γ", "valence_spin_splitting_meV": 0, "valence_spin_splitting_coefficient_α_eV_Å": "under 0.05", "conduction_spin_splitting_meV": 0, "conduction_spin_splitting_coefficient_α_eV_Å": "under 0.05"}, "ground_state": {"method": "r²SCAN+rVV10", "program": "dft", "energy_above_hull_meV_per_atom": 14, "magnetic_order": "none"}, "notes_on_the_results": {"notes": ["Without the coupling, neither edge is a threefold level that lies clear of the other bands, so no split-off energy is given.", "Spins at the valence edge: the band's two branches lie within 1 meV of each other. Near Z they have no splitting that is linear in k, or one with a coefficient under 0.05 eV Å.", "Spins at the conduction edge: the band's two branches lie within 1 meV of each other. Near Γ they have no splitting that is linear in k, or one with a coefficient under 0.05 eV Å."]}, "run_times": {"this_property": ["r²SCAN single point, 2 runs (6 atoms): 8 s (75 k-points) and 14 s (192 k-points) on 4 vCPUs (Intel Xeon).", "r²SCAN single point with band energies, 3 runs (6 atoms, 75 k-points): from 8 s (bands at 6 k-points) to 14 s (bands at 59 k-points) on 4 vCPUs (Intel Xeon), summing to 32 s.", "r²SCAN+SOC single point with band energies (6 atoms, 75 k-points, with a search for the band edges over many further k-points): 22 s on 16 vCPUs (Intel Xeon).", "Together these used 9.5 vCPU-minutes."]}}